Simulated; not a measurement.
{"step": "Ta(NH)Cl3* → Ta(HCl)NCl2*", "face": "ε-TaN(10-11)", "about": "Part of a network of reactions for the thermal atomic layer deposition of TaN on itself. The slab was cut from the crystal at rev-vdW-DF2's lattice (a = 5.210, c = 2.913 Å), and is 9.2 Å thick, with its lowest 58% of atoms held and N outermost. In rev-vdW-DF2 it had the lowest surface energy of 12 endings with the film's own formula, of 4 low-index faces that aren't polar, each in its smallest cell. In rev-vdW-DF2's tests of this slab with Cl, CO and an adatom, a finer k-mesh than the energies' moved an energy of adsorption by up to 0.02 eV (0.7%), a wider cell (where the site was the same) by 0.006 eV (0.3%), and more held layers by 0.03 eV (1.1%), where the percentages are of those energies' mean size. Vibrations are taken on a rigid slab, so by the reduced mass the stretch of a bond to one of its N, other than H's, can be a quarter or more too low. The film is taken to be this form of the crystal, though it may grow in another, or be amorphous.", "method": "Plane-wave PAW DFT in our DFT code. rev-vdW-DF2 made the structures and vibrations, from starts that learned potentials proposed, and r²SCAN+rVV10, optB88-vdW and RPBE are single points on those structures. optB88-vdW is close kin to rev-vdW-DF2, so their agreement shows little, and RPBE has no dispersion, so it binds large fragments too weakly. A star marks what is adsorbed. Each fragment is alone in its cell on a clean face, where a film that grows is crowded and rough. Energies are electronic, with no zero-point energy unless they say so. The slab is Ta48N48, with its lowest 56 atoms held, in a cell of 1.12 nm² by 25 Å, with a dipole correction. Its k-mesh is 2×2 shifted for structures and 3×3 shifted for energies, which are extrapolated from a Gaussian smearing of 0.2 eV. Each energy had a search for lower electronic states. rev-vdW-DF2's also tested for a magnet, and the other methods have spin only where it found one. Wavenumbers are with the slab held still, so by the reduced mass the stretch of a bond to one of its atoms is too low, by up to about half where that atom is much the lighter. Reactants and products are each at their lowest found, and apart, from runs that aren't among those timed here. Atoms count as bonded within 1.22 times the sum of their covalent radii plus 0.1 Å, and hollows of different stacking aren't told apart.", "search": "The learned potential PET-MAD began 36 scans and 80 guesses with the bonds half made, and refined the lowest. Another learned potential climbed from 32 copies of the lowest tops. DFT tried 2 of the lowest paths, and a lower one may exist. Moves between sites and conformers are taken to be faster than the step. One calculator jumped between all these structures, which is the likely cause of any warning on its trajectory's energy.", "known_errors": ["Against 15 barriers of small molecules on Ru, Rh, Ir and NiAl, derived from measurements (three are those of functionals that match molecular beams, one of them RPBE), the mean absolute error was 0.41 eV (46% of the mean size) in rev-vdW-DF2, 0.50 (55%) in r²SCAN+rVV10, 0.35 (39%) in optB88-vdW and 0.16 (18%) in RPBE. On average rev-vdW-DF2 put the 7 from the gas 0.56 eV (77%) too low, the 5 splittings on the surface 0.29 eV (31%) too low and the 3 recombinations 0.28 eV (22%) too high. In rev-vdW-DF2, 29 differences between them of over 0.2 eV (0.87 on average) were 58% off, and 86% had the right sign. So rev-vdW-DF2 missed our pass mark (0.2 eV and 25%, with differences under 50% off and 85% right in sign). RPBE met it. Trends between faces are barely tested. No measured case had a halogen, a precursor or a large ligand, or was on Mo or a silicide.", "In all 26 whole reactions that were checked against tabulated enthalpies (of metal halides, carbonyls and RuO₄), all four methods put the way from the gaseous precursor to the film too far uphill, by a mean 1.6 to 1.9 eV a molecule (47% to 57% of the mean size). Their spread doesn't show this error, and how it's shared among the steps is unknown.", "A random 162 steps were searched again on PET-MAD alone, about three times as hard and from another seed. In rev-vdW-DF2 its top was over 0.1 eV lower (about 14% of a typical barrier) in 24, and that much higher in 11. Only 10 of the lower ones were converged saddles that lead to the products, and those were at most 0.5 eV lower.", "As a test of the program alone, VASP made r²SCAN+rVV10 single points on the same structures for 1099 steps of smaller fragments without spin. Its barriers differed from our DFT code's by a mean 0.004 eV (0.6% of their mean size), and by at most 0.03."], "outcome": "On the lowest proposed path DFT found no saddle, and its products relaxed straight back to the reactants. The path may rise further, so the barrier is a lower bound for it. The top is no stationary point: DFT relaxed it with its reacting coordinates held where PET-MAD's path was highest, and with springs on any other bond within the adsorbate that was about to part.", "top_above_the_reactants_eV": {"rev-vdW-DF2": 1.77, "r²SCAN+rVV10": 1.98, "optB88-vdW": 1.87, "RPBE": 2.13, "range": "0.36 eV, 19% of their mean size (0.21 eV without RPBE)"}, "reaction_energy_eV": {"rev-vdW-DF2": 1.59, "r²SCAN+rVV10": 1.77, "optB88-vdW": 1.65, "RPBE": 1.65, "range": "0.18 eV, 11% of their mean size (0.18 eV without RPBE)", "signs": "agree"}, "rates": {"about": "By transition-state theory, at kT/h over the highest in free energy of the top and the two sides, with no tunnelling, diffusion or count of equivalent paths. Where two fragments meet, a constant is per site, and is to be multiplied by both coverages. The adsorbate's atoms vibrate harmonically on a rigid slab, with imaginary modes and those under 50 cm⁻¹ raised to that, which understates the entropy of what is loosely bound.", "°C": [200, 300, 400], "forward": {"rev-vdW-DF2_zero_point_change_to_the_top_eV": -0.15, "rev-vdW-DF2_prefactor_over_the_top_at_300_°C_per_s": "3.3e+13", "log10_rate_constant_per_s": {"rev-vdW-DF2": [-3.9, -0.8, 1.4], "r²SCAN+rVV10": [-6.1, -2.6, -0.1], "optB88-vdW": [-5.0, -1.6, 0.7], "RPBE": [-7.7, -3.9, -1.2], "range": [3.8, 3.1, 2.6], "range_without_RPBE": [2.2, 1.8, 1.5]}}, "backward": {"rev-vdW-DF2_zero_point_change_to_the_top_eV": -0.03, "rev-vdW-DF2_prefactor_over_the_top_at_300_°C_per_s": "1.8e+12", "log10_rate_constant_per_s": {"rev-vdW-DF2": [10.6, 10.9, 11.1], "r²SCAN+rVV10": [10.3, 10.7, 10.9], "optB88-vdW": [10.2, 10.6, 10.9], "RPBE": [7.6, 8.4, 9.0], "range": [3.0, 2.5, 2.1], "range_without_RPBE": [0.4, 0.3, 0.2]}}}, "in_rev-vdW-DF2": {"apart": {"Ta(NH)Cl3*": "Ta to 1 N and 4 Ta; Cl to 1 Ta; N to 2 Ta", "Ta(HCl)NCl2*": "Ta to 2 N and 4 Ta; Cl to 1 Ta; N to 2 Ta"}, "along_the_path": {"before": {"eV_against_the_top_on_the_structures_mesh": -1.6, "parting_N5–H6_Å": 1.04, "forming_Cl2–H6_Å": 2.9, "bonded": "Ta to 2 N and 4 Ta; Cl to 2 Ta (×2); N to 2 Ta"}, "top": {"eV_against_the_top_on_the_structures_mesh": 0.0, "parting_N5–H6_Å": 2.12, "forming_Cl2–H6_Å": 1.32, "bonded": "Ta to 2 N and 4 Ta; Cl to 1 Ta (×2); N to 2 Ta"}}, "at_the_top": {"bonds_to_the_slab_Å": {"Ta1–N(s)": [2.07, 2.07], "Ta1–Ta(s)": [2.65, 3.23, 3.3, 3.44], "Cl3–Ta(s)": [2.76], "Cl4–Ta(s)": [2.59], "N5–Ta(s)": [2.05, 2.18]}, "own_bonds_Å": {"Ta1–Cl2": 2.73, "Ta1–Cl3": 2.46, "Ta1–Cl4": 2.63, "Ta1–N5": 1.96, "Cl2–H6": 1.32}, "bader_charge_e": -0.75, "bader_charges_e": {"Ta1": 2.06, "Cl2": -0.34, "Cl3": -0.65, "Cl4": -0.7, "N5": -1.46, "H6": 0.35}, "work_function_eV": {"clean": 4.28, "with_it": 3.97}, "d_band_centre_of_the_bonded_atoms_when_clean_eV": 0.92, "largest_move_of_a_slab_atom_Å": 0.16, "wavenumbers_cm-1": "199i 45 56 80 102 120 141 145 154 169 189 246 278 303 370 488 685 2463", "structure_Å": "Ta1 0.00 0.00 1.03; Cl2 -1.35 -0.28 3.38; Cl3 1.33 1.92 1.81; Cl4 2.10 -1.50 1.56; N5 -1.65 0.96 0.60; H6 -2.16 0.38 2.57; Ta(s) -1.30 -0.10 -1.28; Ta(s) 0.71 2.57 -0.81; Ta(s) 0.68 -2.78 -0.88; N(s) 0.82 0.48 -0.82; Ta(s) 2.93 -0.14 -0.48; N(s) -0.78 -1.71 0.15; Ta(s) -2.46 2.51 -0.48"}}, "run_times": ["a search for a fragment's poses with the learned potential PET-MAD (102 atoms): 1,034 s on 16 vCPUs (Intel Xeon).", "a search for a step's saddles with the learned potential PET-MAD (102 atoms): 2,641 s on 16 vCPUs (Intel Xeon).", "rev-vdW-DF2 search for a saddle and its ends in our DFT code, with the learned potential PET-MAD choosing the steps (102 atoms): 2,216 s on 16 vCPUs (AMD EPYC).", "rev-vdW-DF2 relaxation of a slab in our DFT code (96 atoms): 72 s on 16 vCPUs (AMD EPYC).", "rev-vdW-DF2 single point on a slab in our DFT code, with a search for lower electronic states, 3 runs (96 to 102 atoms): 51 to 1,028 s each on 16 vCPUs (AMD EPYC, Intel Xeon).", "r²SCAN+rVV10 single point on a slab in our DFT code, with a search for lower electronic states, 2 runs (96 to 102 atoms): 316 to 514 s each on 16 vCPUs (AMD EPYC, Intel Xeon).", "optB88-vdW single point on a slab in our DFT code, with a search for lower electronic states, 2 runs (96 to 102 atoms): 78 to 193 s each on 16 vCPUs (AMD EPYC).", "RPBE single point on a slab in our DFT code, with a search for lower electronic states, 2 runs (96 to 102 atoms): 121 to 153 s each on 16 vCPUs (AMD EPYC, Intel Xeon).", "searches for saddles and their ends with a learned potential, and not DFT (102 atoms): 36 s on one shared H100.", "rev-vdW-DF2 force constants of an adsorbate by finite differences in our DFT code (102 atoms): 1,122 s on 16 vCPUs (Intel Xeon)."]}